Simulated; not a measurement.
{"material": "CuPd(110) on Mo-ended SrMoO₃(001) (cubic perovskite structure)", "family": "metal films on metallic oxides", "design": {"metal": "CuPd(110)", "substrate": "SrMoO3(001):Mo"}, "interface": "CuPd(110) on Mo-ended SrMoO₃(001) (cubic perovskite structure)", "metal_structure": "caesium chloride", "model": "A clean film on a clean face, at 0 K. It is strained to a common cell with at least six of its atoms to a layer, and never to a smaller one or a multiple of that, even where the two lattices match, so it usually meets the face at many different sites. The work of adhesion is the work to part them, or twice the metal's surface energy if that is less. The contact angle follows from it by the Young–Dupré equation.", "method": "r²SCAN+rVV10 with PAW at 450 eV, in the DFT code. The learned potential PET-MAD searched for the face's reconstruction and the film's placing, and DFT relaxed the lowest that it found, with the ceramic's lower half held and the film's outer layers rigid. There is no dipole correction. Each material's crystal and surface energy, and an insulator's band edges, were calculated once beforehand, and aren't among this design's timed runs.", "check_against_measurements": {"summary": "No measurement of wetting was found for these crystals, so the values are unchecked. On insulating oxides and halides, the same method's changes were 0.73 J/m² off, against 0.84 for predicting none.", "properties": {}}, "warnings": ["This face's ending names its highest atoms, or an ionic crystal's highest cation, which needn't make up its whole outer plane.", "The film is perfectly ordered, and none of its elements is let gather at a face. Its contact angle is only formal."], "caution": "Some of these results are doubtful; see the notes after them.", "work_of_adhesion_J_per_m2": 1.92, "work_to_part_J_per_m2": 1.92, "work_to_part_before_sides_relax_J_per_m2": 2.37, "work_to_part_by_PET_MAD_J_per_m2": 1.51, "given_back_as_sides_relax_J_per_m2": {"film": 0.05, "ceramic": 0.4}, "contact_angle_degrees": 91, "metal_surface_energy_J_per_m2": 1.95, "ceramic_surface_energy_mean_of_both_faces_J_per_m2": 1.56, "first_layer_above_highest_ceramic_atom_angstrom": 2.34, "first_layer_to_nearest_ceramic_atom": {"Cu–Sr": {"least_angstrom": 4.43, "mean_angstrom": 4.46, "film_atoms": 4, "film_atoms_near_the_least": 4, "near_means_within_angstrom": 0.35}, "Cu–O": {"least_angstrom": 2.17, "mean_angstrom": 2.47, "film_atoms": 4, "film_atoms_near_the_least": 2, "near_means_within_angstrom": 0.35}, "Cu–Mo": {"least_angstrom": 2.77, "mean_angstrom": 2.81, "film_atoms": 4, "film_atoms_near_the_least": 4, "near_means_within_angstrom": 0.35}, "Pd–Sr": {"least_angstrom": 4.37, "mean_angstrom": 4.65, "film_atoms": 4, "film_atoms_near_the_least": 2, "near_means_within_angstrom": 0.35}, "Pd–O": {"least_angstrom": 3.02, "mean_angstrom": 3.08, "film_atoms": 4, "film_atoms_near_the_least": 4, "near_means_within_angstrom": 0.35}, "Pd–Mo": {"least_angstrom": 2.53, "mean_angstrom": 2.9, "film_atoms": 4, "film_atoms_near_the_least": 2, "near_means_within_angstrom": 0.35}}, "in_the_top_angstrom_of_a_cell_of_the_bare_face": "2 O and 1 Mo", "area_angstrom2": 47.1, "film_principal_strains": [0.0016, -0.0557], "angle_as_laid_between_film_shortest_in_plane_bond_and_face_shortest_repeat_degrees": 11.3, "k_mesh": [5, 3, 1], "crystals": ["SrMoO₃ is indexed in Pm-3m, with a = 3.961 Å, as DFT relaxed it. It started from the Materials Project's entry mp-18747, which PET-MAD relaxed first.", "CuPd is indexed in Pm-3m, with a = 2.966 Å, as DFT relaxed it. It started from the Crystallography Open Database's entry 9008813, which PET-MAD relaxed first."], "structure_relaxed_by_PET_MAD": {"cell_angstrom": [[3.961, 3.961, 0.0], [-7.922, 3.961, 0.0], [0.0, 0.0, 29.85]], "elements": ["Sr", "Sr", "Sr", "O", "O", "O", "Mo", "Mo", "Mo", "O", "O", "O", "O", "O", "O", "Sr", "Sr", "Sr", "O", "O", "O", "Mo", "Mo", "Mo", "O", "O", "O", "O", "O", "O", "Sr", "Sr", "Sr", "O", "O", "O", "Mo", "Mo", "Mo", "O", "O", "O", "O", "O", "O", "Pd", "Pd", "Pd", "Pd", "Cu", "Cu", "Cu", "Cu", "Pd", "Pd", "Pd", "Pd", "Cu", "Cu", "Cu", "Cu", "Pd", "Pd", "Pd", "Pd", "Cu", "Cu", "Cu", "Cu", "Pd", "Pd", "Pd", "Pd", "Cu", "Cu", "Cu", "Cu"], "positions_angstrom": [[-1.969, 5.946, 5.728], [-5.93, 5.946, 5.728], [-1.969, 1.985, 5.728], [-3.965, 3.96, 5.5], [3.957, 3.96, 5.5], [-0.004, 3.96, 5.5], [-3.962, 3.962, 7.504], [-0.0, 0.001, 7.504], [-0.0, 3.962, 7.504], [-1.981, 3.962, 7.519], [-5.942, 3.962, 7.519], [1.98, 3.962, 7.519], [-3.961, 5.942, 7.52], [0.0, 1.981, 7.52], [-3.961, 1.981, 7.52], [-1.98, 5.941, 9.514], [1.98, 1.98, 9.514], [-1.98, 1.98, 9.514], [-3.961, 3.961, 9.514], [0.0, 0.0, 9.514], [-0.0, 3.961, 9.514], [-3.955, 3.957, 11.482], [0.004, -0.002, 11.482], [-0.001, 3.963, 11.483], [-1.977, 3.961, 11.45], [-5.935, 3.962, 11.462], [1.982, 3.96, 11.47], [-3.956, 5.938, 11.46], [0.006, 1.98, 11.468], [-3.954, 1.98, 11.451], [-1.968, 5.926, 13.627], [-5.93, 5.928, 13.574], [-1.992, 1.991, 13.608], [-3.928, 3.938, 13.457], [-7.9, 3.945, 13.437], [-0.031, 3.996, 13.452], [-3.978, 3.985, 15.505], [-7.918, 3.964, 15.453], [0.046, 3.922, 15.488], [-1.969, 3.955, 15.46], [-5.937, 3.961, 15.339], [1.995, 3.962, 15.301], [-3.953, 5.945, 15.341], [0.007, 1.973, 15.301], [-3.943, 1.977, 15.458], [-4.334, 4.356, 18.054], [-7.297, 7.317, 18.021], [-2.376, 6.359, 18.005], [-5.285, 9.268, 17.961], [-1.86, 3.853, 17.583], [-4.841, 6.81, 17.855], [0.126, 5.838, 17.585], [-2.829, 8.822, 17.848], [-2.85, 2.871, 19.909], [-5.813, 5.832, 20.07], [-0.857, 4.839, 19.908], [-3.833, 7.815, 20.06], [-3.324, 5.356, 20.164], [-6.309, 8.34, 20.142], [-1.373, 7.306, 20.163], [-8.318, 6.331, 20.143], [-4.104, 4.126, 22.253], [-7.075, 7.097, 22.253], [-2.124, 6.107, 22.253], [-5.094, 9.078, 22.253], [-1.628, 3.631, 22.253], [-4.599, 6.602, 22.253], [0.352, 5.612, 22.253], [-2.619, 8.582, 22.253], [-2.619, 2.641, 24.35], [-5.589, 5.612, 24.35], [-0.638, 4.621, 24.35], [-3.609, 7.592, 24.35], [-3.114, 5.116, 24.35], [-6.084, 8.087, 24.35], [-1.133, 7.097, 24.35], [-8.065, 6.107, 24.35]]}, "structure_relaxed_by_DFT": {"cell_angstrom": [[3.961, 3.961, 0.0], [-7.922, 3.961, 0.0], [0.0, 0.0, 29.85]], "elements": ["Sr", "Sr", "Sr", "O", "O", "O", "Mo", "Mo", "Mo", "O", "O", "O", "O", "O", "O", "Sr", "Sr", "Sr", "O", "O", "O", "Mo", "Mo", "Mo", "O", "O", "O", "O", "O", "O", "Sr", "Sr", "Sr", "O", "O", "O", "Mo", "Mo", "Mo", "O", "O", "O", "O", "O", "O", "Pd", "Pd", "Pd", "Pd", "Cu", "Cu", "Cu", "Cu", "Pd", "Pd", "Pd", "Pd", "Cu", "Cu", "Cu", "Cu", "Pd", "Pd", "Pd", "Pd", "Cu", "Cu", "Cu", "Cu", "Pd", "Pd", "Pd", "Pd", "Cu", "Cu", "Cu", "Cu"], "positions_angstrom": [[-1.969, 5.946, 5.728], [-5.93, 5.946, 5.728], [-1.969, 1.985, 5.728], [-3.965, 3.96, 5.5], [3.957, 3.96, 5.5], [-0.004, 3.96, 5.5], [-3.962, 3.962, 7.504], [-0.0, 0.001, 7.504], [-0.0, 3.962, 7.504], [-1.981, 3.962, 7.519], [-5.942, 3.962, 7.519], [1.98, 3.962, 7.519], [-3.961, 5.942, 7.52], [0.0, 1.981, 7.52], [-3.961, 1.981, 7.52], [-1.98, 5.941, 9.514], [1.98, 1.98, 9.514], [-1.98, 1.98, 9.514], [-3.961, 3.961, 9.514], [0.0, 0.0, 9.514], [0.0, 3.961, 9.514], [-3.96, 3.96, 11.474], [-0.001, 0.001, 11.484], [-0.007, 3.969, 11.475], [-1.983, 3.963, 11.433], [-5.94, 3.964, 11.462], [1.976, 3.963, 11.473], [-3.963, 5.94, 11.463], [-0.002, 1.986, 11.473], [-3.962, 1.984, 11.433], [-1.97, 5.934, 13.605], [-5.944, 5.949, 13.543], [-2.007, 2.012, 13.571], [-3.92, 3.922, 13.427], [-7.91, 3.953, 13.419], [-0.065, 4.029, 13.429], [-4.005, 4.01, 15.485], [-7.937, 3.982, 15.428], [0.031, 3.936, 15.477], [-1.986, 3.971, 15.458], [-5.943, 3.976, 15.309], [1.966, 3.98, 15.249], [-3.972, 5.947, 15.302], [-0.014, 2.001, 15.246], [-3.962, 1.993, 15.458], [-4.308, 4.335, 17.976], [-7.279, 7.298, 17.934], [-2.35, 6.332, 17.938], [-5.267, 9.248, 17.897], [-1.833, 3.832, 17.615], [-4.814, 6.792, 17.808], [0.148, 5.815, 17.615], [-2.808, 8.795, 17.807], [-2.833, 2.855, 19.876], [-5.799, 5.821, 19.988], [-0.846, 4.832, 19.873], [-3.824, 7.806, 19.987], [-3.313, 5.344, 20.086], [-6.302, 8.318, 20.063], [-1.36, 7.3, 20.084], [-8.297, 6.324, 20.064], [-4.115, 4.134, 22.176], [-7.085, 7.105, 22.176], [-2.134, 6.115, 22.176], [-5.105, 9.086, 22.176], [-1.639, 3.639, 22.176], [-4.61, 6.61, 22.176], [0.341, 5.62, 22.176], [-2.629, 8.59, 22.176], [-2.629, 2.649, 24.273], [-5.6, 5.62, 24.273], [-0.649, 4.629, 24.273], [-3.62, 7.6, 24.273], [-3.124, 5.124, 24.273], [-6.095, 8.095, 24.273], [-1.144, 7.105, 24.273], [-8.076, 6.115, 24.273]]}, "notes_on_the_results": {"known_limit": "The work to part is the strained film's, while the metal's surface energy is the unstrained one. The contact angle, the cap on the work of adhesion and any interface energy therefore mix the two, and may be biased where the strain changes the film's area by over 5%, as it does in this cell. The size of that bias wasn't calculated. There is no Hubbard U, and no spin unless the metal is a magnet, so the oxide's metal ions at the cut face may be poorly described. "}, "run_times": ["search of a film's placings with PET-MAD (77 atoms): 75 s on 16 vCPUs (AMD EPYC).", "r²SCAN+rVV10 relaxation of a slab, 5 runs (32 to 77 atoms): 47 to 222 s each on 16 vCPUs (AMD EPYC)."]}